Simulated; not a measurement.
{"formula": "Cs2KAlP2", "space_group": "Ibam", "property": "spin–orbit splittings at the band edges", "method": {"name": "r²SCAN with spin–orbit coupling", "program": "dft", "known_error": "In our tests on 11 semiconductors with no atom heavier than tellurium, r²SCAN's split-off energies were typically 5% under the measured ones (in Carrier and Wei, arXiv:cond-mat/0403409), while its gaps are usually too narrow, and its spin splittings have had only one test against measurement (Sakano et al., arXiv:1205.3005)."}, "notes": ["The bands, and so the gap, were made self-consistent with spin–orbit coupling, with no atom moved.", "The crystal has an inversion, which with time reversal keeps every level twofold, so no band's spins are split.", "Coordinates of k are in the reciprocal axes of the conventional cell.", "The remaining notes are on the crystal's structure and ground state.", "The gap in r²SCAN+rVV10 is typically 20 to 30% too narrow, by our tests."], "values": {"r²SCAN_gap_without_the_coupling_eV": 1.6, "r²SCAN_gap_with_the_coupling_eV": 1.6, "valence_top_at": "near k = (0, 0.25, 0)", "conduction_bottom_at": "Γ", "valence_spin_splitting_meV": 0, "valence_spin_splitting_coefficient_α_eV_Å": 0, "conduction_spin_splitting_meV": 0, "conduction_spin_splitting_coefficient_α_eV_Å": 0}, "structure": {"cell": {"a": 7.417, "b": 15.579, "c": 6.519}, "sites": [["Cs", "8j", 0.247, 0.3226, 0], ["K", "4a", 0, 0, 0.25], ["Al", "4b", 0.5, 0, 0.25], ["P", "8j", 0.1753, 0.5825, 0]], "relaxed_in": "r²SCAN+rVV10", "starting_structure": "a calculated one from the Alexandria database"}, "ground_state": {"method": "r²SCAN+rVV10", "program": "dft", "energy_above_hull_meV_per_atom": 0, "magnetic_order": "none"}, "notes_on_the_results": {"notes": ["Without the coupling, neither edge is a threefold level that lies clear of the other bands, so no split-off energy is given."]}, "run_times": {"this_property": ["r²SCAN single point, 2 runs (12 atoms): 10 s (32 k-points) and 13 s (120 k-points) on 4 vCPUs (Intel Xeon).", "r²SCAN single point with band energies (12 atoms, 32 k-points, bands at 60 k-points): 8 s on 16 vCPUs (AMD EPYC).", "r²SCAN single point with band energies (12 atoms, 32 k-points, bands at 9 k-points): 13 s on 4 vCPUs (Intel Xeon).", "r²SCAN+SOC single point with band energies (12 atoms, 32 k-points, with a search for the band edges over many further k-points): 11 s on 16 vCPUs (AMD EPYC).", "Together these used 7.5 vCPU-minutes."]}}